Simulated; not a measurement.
{"formula": "Cs2PaAt6", "space_group": "Fm-3m", "property": "magnetic ground state among collinear orders", "method": {"name": "r²SCAN+rVV10", "program": "dft", "known_error": "On compounds of Ce, Yb and the actinides in our tests, it told rightly whether a magnet has a net moment or is an antiferromagnet in 29 of 41, and gave moments to 30 of 43 that have no magnetic order."}, "notes": ["The moments are spins alone, and a site's is that within a sphere whose radius is about 0.4 of its atom's shortest bond.", "The values with spin–orbit coupling rest on a further run, with no atom moved and the spins started along c. All the others leave it out.", "Nearly all the compounds of At from which the hull is built are copies of like elements' compounds, so a missing competing phase is likelier than usual.", "Few compounds of Pa have been made, so a missing competing phase is likelier than usual.", "Spin–orbit coupling, left out unless a result names it, is strong in At. In our r²SCAN tests it raised four astatides' formation energies by 0.2 eV per At atom, lowered KAtF₄'s by as much, and narrowed the astatides' gaps by up to 0.9 eV.", "A partly filled 5f shell has several states in r²SCAN, and a calculation can end in one that is up to 0.1 eV per atom above the lowest, with another gap and another ranking of the magnetic orders.", "The moments on protactinium are the spins alone, without the orbital moment, which opposes the spin and is usually as large or larger. The real moments on protactinium, and their order, may be quite different, or they may vanish.", "With moments on an open 5f shell, the gap in r²SCAN+rVV10 was typically one to two thirds of HSE06's in our tests, both without spin–orbit coupling, which may narrow them.", "With spin–orbit coupling a gap in r²SCAN+rVV10 is usually too narrow, so it needn't be nearer the real one than the gap without."], "caution": "Some of these results are doubtful; see the notes after them.", "structure": {"cell": {"a": 12.153}, "sites": [["Cs", "8c", 0.25, 0.25, 0.25], ["Pa", "4a", 0, 0, 0], ["At", "24e", 0.2563, 0, 0]], "relaxed_in": "r²SCAN+rVV10", "starting_structure": "a guess, made by putting other elements into another crystal's structure, with its cell estimated from like compounds, by learned potentials and a fit to DFT's volumes"}, "values": {"magnetic_order": "antiferromagnetic", "kind_of_order_is_decided_in_this_method": true, "net_moment_μB_per_formula_unit": 0.0, "site_moments_μB": {"Pa": [1.06, -1.06]}, "with_spin_orbit": {"sizes_of_spin_moments_μB": {"Pa": 1.0}}, "without_it_on_the_same_k_points": {"sizes_of_spin_moments_μB": {"Pa": 1.07}}, "list_of_orders": [{"order": "the ground state's order (spins opposed in 2/3 of the Pa–Pa pairs at 8.59 Å)", "energy_meV_per_magnetic_atom": -1.1}, {"order": "spins opposed in half of the Pa–Pa pairs at 8.59 Å", "energy_meV_per_magnetic_atom": -0.8}, {"order": "parallel spins", "energy_meV_per_magnetic_atom": 0}, {"order": "no moments", "energy_meV_per_magnetic_atom": 615}]}, "ground_state": {"method": "r²SCAN+rVV10", "program": "dft", "energy_above_hull_meV_per_atom": 0}, "notes_on_the_results": {"notes": ["By their coarse meshes of k-points, the list's energies can be several meV off.", "Spins are opposed in 2/3 of the Pa–Pa pairs at 8.59 Å and in none at 12.15 Å. The spins form alternating (100) layers, 6.1 Å apart. With its spins parallel, the net moment is 1.00 μB per formula unit, which counts the spin outside the spheres too. The spins lie 8.6 Å or more apart and hardly couple, so they would be paramagnetic at all but the lowest temperatures.", "This is the lowest state found from four collinear starts. The list's distances and energies, per Pa, are from rougher runs with fewer k-points, on the structure relaxed from parallel spins. With the full k-points, and relaxed only where that promised a gain, this state lies 1.1 meV per Pa below parallel spins. Relaxing this order promised next to no gain, so its structure is the one to which the parallel start relaxed. In the list, the state at +615 is a metal.", "The ground state's band edges weren't searched for again with spin–orbit coupling, so its gap with that may be too wide."]}}